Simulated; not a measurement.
{"formula": "Zr2MoZn", "space_group": "P4/mmm", "property": "orbital make-up of the electronic states", "method": {"name": "r²SCAN, with Löwdin's projections of the states", "program": "our DFT code", "known_error": "In our tests on 61 crystals, our DFT code and VASP agreed within 0.05 eV on a centre and 1 point on a share nine times in ten, but another choice of orbitals often changes a share by 10 to 60% of itself, and typically moves a centre by 0.1 eV, or by 0.3 for an early metal's d and 0.7 for a metal's p."}, "notes": ["Our DFT code projects the states on free atoms' orbitals, made orthogonal by Löwdin's method, and our own script averages over energy, so counts and shares are approximate.", "A shell's centre is the mean energy of the middle 80% of its filled states, over all its element's atoms, and its marks are the means around their 10% and 90% points. Its count includes its share of the bonds, so a formally empty shell has one too.", "In our tests against measurement (in arXiv:1505.05245 and arXiv:2007.11150), r²SCAN put the d states of Zn and Cd 1.6 to 3.2 eV too high.", "Energies are from the Fermi level, and states are counted down to −17 eV. A shell may have gaps between its marks, so its centre is a mean and needn't be a level. Weight in a distant band can pull a mark far out, and the centre too.", "Densities of states are of both spins, and are converged to about 5%, except beside narrow peaks and in dips. Those at the Fermi level are averaged over about 0.1 eV, so beside a steep edge they take in its tail.", "The rest of the states lies in shells that aren't named, such as most elements' outer s, or in no orbital, as between the atoms. Most metals' empty p shells aren't projected on, so their neighbours' counts and shares take in part of that weight."], "values": {"filled_shells": {"Zr 4d": {"electrons_per_atom": 3.2, "centre_eV": -1.64, "lower_mark_eV": -3.8, "upper_mark_eV": -0.3}, "Mo 4d": {"electrons_per_atom": 5.5, "centre_eV": -1.52, "lower_mark_eV": -2.9, "upper_mark_eV": -0.5}, "Zn 3d": {"electrons_per_atom": 9.9, "centre_eV": -7.15, "lower_mark_eV": -7.3, "upper_mark_eV": -7.0}}, "states_at_the_fermi_level_per_eV_per_atom": 0.91, "mean_states_per_eV_per_atom_in_ranges_from_the_fermi_level": {"−1.5 to 0 eV": 1.2, "−0.3 to 0 eV": 0.97, "0 to 0.3 eV": 0.75, "0 to 1.5 eV": 0.51}, "shares_at_the_fermi_level_percent": {"Zr 4d": 50, "Mo 4d": 27, "Zn 3d": 1, "the rest": 22}, "states_at_the_fermi_level_per_eV_per_atom_of_its_element": {"Zr 4d": 0.92, "Mo 4d": 1.0, "Zn 3d": 0.02}}, "structure": {"cell": {"a": 3.41, "c": 6.412}, "sites": [["Zr", "2g", 0, 0, 0.2413], ["Mo", "1c", 0.5, 0.5, 0], ["Zn", "1d", 0.5, 0.5, 0.5]], "relaxed_in": "r²SCAN", "starting_structure": "a calculated one from the Alexandria database"}, "ground_state": {"method": "r²SCAN", "program": "our DFT code", "energy_above_hull_meV_per_atom": 25, "magnetic_order": "none"}, "notes_on_the_results": {"notes": ["Within 1.5 eV of the Fermi level the density of states, per eV and atom and averaged over about 0.1 eV, is highest (1.66) at −1.10 eV. It stays above half of that from −1.78 to +0.08 eV, which reaches beyond those 1.5 eV. Within 1.5 eV of the Fermi level it is lowest (0.28) at +0.90 eV."]}, "run_times": {"this_property": ["Our DFT code, r²SCAN single point with density of states (4 atoms, 600 k-points, 3,610-point k-mesh for the density of states): 16 s on 4 vCPUs (AMD EPYC)."]}}